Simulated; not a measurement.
{"formula": "ScFeC", "space_group": "C2/m", "property": "relaxed structure and formation energy", "method": {"name": "r²SCAN", "program": "dft", "known_error": "On magnetic metals in our tests, it missed measured formation enthalpies by 0.08 eV per atom and volumes by 2% on average. Its competing phases and elements may have used any of our builds. Put on one zero, their energies agreed within 0.13 meV per atom in nine of ten, but about one magnetic run in fifty ended in another state."}, "notes": ["A learned potential took the relaxation's first steps, and DFT finished it. No distortion of lower symmetry was looked for, except any that an order of spins or orbitals brings, so the crystal may be unstable against one.", "The hull is built from a list of measured and predicted phases of these elements, in the same method. Most of those were relaxed by a learned potential and then loosely by DFT, which in a few left the potential's cell as it was.", "In our tests the cohesive energies of 22 transition metals missed by 0.4 eV per atom on average, and a compound carries its elements' errors in proportion.", "The states at the Fermi level are averaged over about 0.1 eV.", "The formation energy is relative to hcp Sc (ferromagnetic in r²SCAN, unlike the real metal; the moments lower that metal by about 40 meV per Sc atom), ferromagnetic bcc Fe and graphite.", "Our list of phases has no other structure of this formula, so none was compared.", "r²SCAN puts the magnetic metals Cr, Fe and Co too low in energy beside many of their compounds, so one that has been made can seem unstable, most of all where that element is among its competing phases. In our tests, the formation energies of CoSb, Co₂P, Zr₂Co, HfCo₂, FeGe, FeSi and Cr₃Si lay about 0.1 to 0.2 eV per atom above measured ones, but those of Pt's alloys with Cr or Fe (CrPt₃, FePt, FePt₃ and Fe₃Pt) lay about as far below.", "r²SCAN can give a metal moments that are too large, or that the real one lacks, and can choose the wrong order."], "structure": {"cell": {"a": 9.067, "b": 3.064, "c": 5.916, "beta": 121.61}, "sites": [["Sc", "4i", 0.0744, 0, 0.344], ["Fe", "4i", 0.3103, 0, 0.9167], ["C", "4i", 0.3168, 0, 0.2823]], "relaxed_in": "r²SCAN", "before_relaxation": {"source": "a calculated one from the Alexandria database", "space_group": "C2/m", "cell": {"a": 8.864, "b": 3.117, "c": 5.92, "beta": 122.57}, "sites": [["Sc", "4i", 0.0725, 0, 0.3412], ["Fe", "4i", 0.3146, 0, 0.9173], ["C", "4i", 0.3158, 0, 0.2666]]}}, "values": {"formation_energy_eV_per_atom": -0.2, "energy_above_hull_meV_per_atom": 203, "cohesive_energy_eV_per_atom": 5.64, "band_gap_eV": 0.0, "states_at_fermi_level_per_eV_per_atom": 0.4, "unenhanced_sommerfeld_coefficient_mJ_per_K2_per_mol_of_atoms": 0.94, "density_g_per_cm3": 5.35, "volume_Å3_per_atom": 11.66, "magnetic_order": "antiferromagnetic", "kind_of_order_is_decided_in_this_method": true, "net_moment_μB_per_formula_unit": 0.0, "dimensions_of_bonding": 3, "is_polar": false, "nearest_neighbours_Å": {"Fe–C": 1.91, "Sc–C": 2.41}, "neighbours": {"Sc": "5 C (1 at 2.41, 2 at 2.43 and 2 at 2.65 Å), 6 Fe at 2.74 to 2.98 Å and 6 Sc (5 at 2.80 to 3.12 and 1 at 3.55 Å)", "Fe": "3 C (2 at 1.91 and 1 at 2.13 Å), 2 Fe at 2.38 Å and 6 Sc at 2.74 to 2.98 Å", "C": "3 Fe (2 at 1.91 and 1 at 2.13 Å) and 5 Sc (1 at 2.41, 2 at 2.43 and 2 at 2.65 Å)"}, "lowest_mixture_of_other_formulas": [{"formula": "Sc3FeC4", "space_group": "Immm", "share_of_atoms": 0.381, "formation_energy_eV_per_atom": -0.499, "structure_is_from": "the Materials Project"}, {"formula": "Sc4C3", "space_group": "I-43d", "share_of_atoms": 0.333, "formation_energy_eV_per_atom": -0.641, "structure_is_from": "the Materials Project"}, {"formula": "Fe", "share_of_atoms": 0.286}], "energy_above_that_mixture_meV_per_atom": 203}, "notes_on_the_results": {"notes": ["Through its 5 C, Sc shares a face with 1 Sc, edges with 6 Sc and 2 Fe, and corners with 4 Sc (Sc–C–Sc 142°) and 11 Fe. Through its 3 C, Fe shares edges with 2 Sc and 2 Fe, and corners with 11 Sc and 2 Fe (Fe–C–Fe 107°)."]}, "run_times": {"relaxation_and_ground_state": ["The learned potential PET-OMat, first guess at the structure, which DFT may not use (6 atoms): 11 s on 4 vCPUs (AMD EPYC).", "r²SCAN single point, 12 runs (6 atoms): from 10 s (450 k-points, light settings) to 27 s (480 k-points, spin-polarised, light settings) on 4 vCPUs (Intel Xeon), summing to 4.0 min.", "r²SCAN single point, 18 runs (spin-polarised): from 5 s (12 atoms, 225 k-points, light settings) to 38 s (24 atoms, 140 k-points, light settings) on 16 vCPUs (Intel Xeon), summing to 4.8 min.", "r²SCAN relaxation, 6 runs: from 11 s (6 atoms, 576 k-points, 9 steps) to 30 s (6 atoms, 640 k-points, spin-polarised, 9 steps) on 16 vCPUs, summing to 2.1 min.", "r²SCAN single point with band energies (12 atoms, 900 k-points, bands at 482 k-points, spin-polarised): 69 s on 16 vCPUs (Intel Xeon).", "Together these used 2.4 vCPU-hours."]}}